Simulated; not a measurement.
{"formula": "Ba2MgAu4In3", "space_group": "P-4m2", "property": "optical response and colour of a metal", "method": {"name": "r²SCAN", "program": "dft", "known_error": "In our tests on 21 metals, its reflectance near 633 nm missed the measured one by 4 percentage points in the median, but by 19 to 28 in copper, TiN and AuAl₂, and in an earlier test by 38 in VN."}, "notes": ["The spectrum is that of independent particles, without local fields or spin–orbit coupling. The free electrons' damping isn't calculated, but taken as 0.1 eV. The transitions between bands are smeared by 0.1 eV, and their lifetimes, which would smooth peaks and dips, are left out.", "A reflectance is a flat surface's at normal incidence, and the colour is that of its mirror reflection in daylight. They and ε are means over polarisations. The film is free-standing and has that mean ε, and the sunlight is AM1.5G. The sphere is far smaller than the wavelength, and a value for a range is a mean over photon energy.", "r²SCAN puts the filled d bands of Au too high, so any transitions from them begin too low, in a true metal by some tenths of an eV.", "The lowest plasmon is taken as the first energy at which ε₁ rises through zero with an ε₂ under 2, or under 5 if that zero is sharp. The strongest peak of energy loss can lie far higher. Over 8 eV ε₁ often grazes zero, so the plasmon can be many eV wide, and another zero could have counted. Its energy hasn't been tested against measurement."], "structure": {"cell": {"a": 4.929, "c": 10.785}, "sites": [["Ba", "2g", 0, 0.5, 0.2587], ["Mg", "1a", 0, 0, 0], ["Au", "1c", 0.5, 0.5, 0.5], ["Au", "1d", 0, 0, 0.5], ["Au", "2g", 0, 0.5, 0.8785], ["In", "1b", 0.5, 0.5, 0], ["In", "2g", 0, 0.5, 0.6228]], "relaxed_in": "r²SCAN", "starting_structure": "a calculated one from the Alexandria database"}, "values": {"unscreened_plasma_energy_of_free_electrons_eV": 4.13, "least_unscreened_plasma_energy_over_polarisations_eV": 3.99, "polarisation_of_plasmon_and_onset": "none, as they are those of the mean ε", "lowest_plasmon_eV": 8.63, "interband_onset_eV": null, "reflectance_percent": {"450 nm": 61, "550 nm": 66, "633 nm": 63, "650 nm": 64}, "permittivity_at_633_nm": {"ε1": -8.8, "ε2": 18}, "interband_ε2": {"0.5 eV": 48, "0.75 eV": 34, "1 eV": 31, "1.25 eV": 27, "1.5 eV": 24, "2 eV": 17, "3 eV": 6.0, "5 eV": 6.0}, "plasmonic_quality_−ε1/ε2_at_633_nm": 0.49, "colour_CIELAB": {"L*": 84, "a*": -3, "b*": 3, "C*": 4}, "sunlight_absorbed_by_an_opaque_piece_percent": 35, "daylight_through_a_10_nm_film_percent": 27, "width_of_hyperbolic_range_eV": 0.0, "absorption_of_a_small_sphere_in_water_um2_per_um3": {"400 to 700 nm": 25, "700 to 1350 nm": 5.2}, "mean_interband_ε2_from_800_to_2500_nm": 31}, "ground_state": {"method": "r²SCAN", "program": "dft", "energy_above_hull_meV_per_atom": 31, "magnetic_order": "none"}, "notes_on_the_results": {"notes": ["The free electrons' plasma energy is 4.13 eV (4.2 across c and 4.0 along c). The mean ε₁ first rises through zero at 4.18 eV, but with an ε₂ of 4.5 that is too damped to count as a plasmon. With such a loss a zero counts only if its width is under a fifth of its energy, and this one's width is 1.79 eV. The lowest zero that is sharp, or has little loss, is the plasmon at 8.63 eV. By axis, the lowest plasmons are: none under 8 eV (a zero at 4.15 eV is too damped) across c and 7.82 eV (a zero at 3.58 eV is too damped) along c.", "Up to 8 eV, the mean ε₂ of the transitions between bands has a local peak of 6.2 at 4.6 eV. It is already over 1 at 0.3 eV, the lowest energy that is looked at, so no onset is given. A clear window, in which it stays under 1 just above the plasmon, is looked for only where the plasmon lies under 5 eV.", "At 633 nm, depending on the polarisation, it reflects 65% across c and 59% along c, a contrast of 6 points.", "Between 0.5 and 5 eV, a small sphere of it in water absorbs with its most prominent peak at 3.49 eV, where its cross-section for each volume is 75 μm² per μm³ and ε is −3.1 + 4.4i for the polarisation that absorbs most. The sphere's plasmon needs ε₁ near −3.5 and a small ε₂.", "From 3.59 eV to 3.90 eV, ε₁ is negative for one polarisation and positive for another, and that is the widest of several such stretches. But to count as hyperbolic it has to be larger in size than ε₂ in both, and no such range is 0.05 eV wide. Within that stretch it comes nearest at 3.76 eV, where ε is −1.8 + 4.2i across c and 0.75 + 5.5i along c."]}, "run_times": {"this_property": ["r²SCAN single point with independent-particle optics (10 atoms, 256 k-points, 128-point k-mesh for the optics, 159 bands, k·p interpolation between the k-points): 2.8 min on 4 vCPUs (AMD EPYC)."]}}